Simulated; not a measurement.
{"formula": "C5H5AgClN3O3", "space_group": "P2_12_12", "property": "point defect", "of": {"defect": "Ag vacancy"}, "method": {"name": "r²SCAN+rVV10 supercell at one k-point, searched from several starting structures in PBEsol, corrected for its size, and set against HSE06's band edges", "program": "VASP 6.6.1, with our DFT code for the band edges and the permittivity, and pydefect 0.10.1 for the correction"}, "notes": ["Charges from +1 to −3 were calculated, in a supercell of 144 atoms whose images lie 11.2 Å apart. There, at one mean-value k-point, away from Γ, VASP relaxed 15 defect structures with PBEsol, and then, with r²SCAN+rVV10, the best at each charge that the defect held. A relaxation stops, often at its first step in the second functional, once it is predicted to gain under 4 meV more in the first or 8 meV in the second, and that gain is counted. One that runs out of steps may have up to 50 meV left. The size correction (after Kumagai and Oba) uses a static permittivity taken as 4.1 to 4.6 by axis. In our DFT code's perturbation theory with r²SCAN a polar vibration is too near zero in frequency to fix the permittivity, and that vibration is taken as real and very soft.", "The remaining notes are on the crystal's structure and ground state.", "r²SCAN+rVV10 puts Cu's and Ag's filled d levels too high, so such a compound's gap is typically 0.6 to 1.1 eV too narrow, and can close."], "caution": "Some of these results are doubtful; see the notes after them.", "structure": {"cell": {"a": 7.677, "b": 13.062, "c": 8.171}, "sites": [["Ag", "4c", 0.1007, 0.2337, 0.2965], ["C", "4c", 0.085, 0.6528, 0.009], ["C", "4c", 0.1618, 0.5817, 0.2548], ["C", "4c", 0.1869, 0.5847, 0.9178], ["C", "4c", 0.2238, 0.0101, 0.9927], ["C", "4c", 0.2357, 0.0094, 0.8235], ["O", "4c", 0.1268, 0.3969, 0.5315], ["O", "4c", 0.1245, 0.9058, 0.3423], ["O", "4c", 0.1791, 0.7773, 0.5021], ["N", "4c", 0.0718, 0.6521, 0.1702], ["N", "4c", 0.2061, 0.5954, 0.7494], ["N", "4c", 0.2272, 0.86, 0.4376], ["H", "4c", 0.0949, 0.6162, 0.6902], ["H", "4c", 0.1461, 0.5834, 0.3861], ["H", "4c", 0.1465, 0.9537, 0.0575], ["H", "4c", 0.1678, 0.9517, 0.7526], ["H", "4c", 0.2599, 0.5314, 0.698], ["Cl", "4c", 0.0298, 0.2536, 0.9042]], "relaxed_in": "r²SCAN+rVV10", "starting_structure": "a measured one from the Crystallography Open Database"}, "values": {"stable_charges": null, "transition_levels": null, "formation_energy_with_fermi_level_at_valence_band_top_eV": null, "formation_energy_with_fermi_level_in_mid_gap_eV": null}, "ground_state": {"method": "r²SCAN+rVV10", "program": "our DFT code", "energy_above_hull_meV_per_atom": 459, "magnetic_order": "none"}, "notes_on_the_results": {"notes": ["The band edges are HSE06's, by our DFT code, 3.7 eV apart. Aligned by the mean electrostatic potential, HSE06's valence-band top lies 0.61 eV below r²SCAN+rVV10's, and its conduction-band bottom 0.43 eV above r²SCAN+rVV10's, whose gap is 2.68 eV with the supercell's settings. Unless it is said below, a deep level stays put while those edges move, so its depth changes by that edge's shift.", "The defect's levels aren't settled, since at a charge of 0 and −3 a run didn't finish or didn't settle.", "The study goes on without counting those runs of the defect, so none of the numbers below is settled. That leaves no calculated state at a charge of 0 and −3, though one there may be stable. It may lie far lower, so any formation energy below may be far too high, and any charge beyond those that were calculated is a guess. As the Fermi level rises through the gap, the defect's charge goes from 0 to −1. (0/−1) isn't settled: at a charge of 0, a state that holds its hole may be missing. Whatever that state's energy, the charges +1 and −1 cross 0.04 eV above the valence-band top and 3.68 eV below the conduction-band bottom, so the acceptor level is at least that deep. It isn't known whether the defect can turn positive.", "At a charge of −1, its 2 nearest N (at first 2.25 to 2.37 Å away) move by up to 0.1 Å outwards and 0.3 Å inwards, and its 3 nearest O (at first 2.43 to 2.73 Å away) move by up to 0.4 Å outwards and 0.1 Å inwards.", "Formation energy, not settled: 0.31 eV with the Fermi level in mid-gap (1.92 eV or less at the valence-band top and −1.55 eV at the conduction-band bottom), with a chemical potential, counted from the element at 0 K, of 0.00 eV for Ag, in equilibrium with elemental Ag, elemental C, solid CO₂ from the Materials Project and solid C₃H₃O₃N₃ from the Materials Project. By these energies the crystal can't form from Cl₂, H₂, N₂ and O₂ at 1000 K and 1 bar (−1.20 eV for Cl, −0.71 eV for H, −1.03 eV for N and −1.10 eV for O), so, of the growths that its competing phases allow, the one that needs the least of those gases is taken, whether or not it is the best. Where the energy is below zero, the defect would form until it had moved the Fermi level. These energies put the crystal 459 meV per atom above its competing phases of other formulas, so it is taken as level with them, which narrows the chemical potentials' range or fixes them.", "At a charge of 0, −1 and −3 at least one starting structure didn't settle, or rearranged the whole cell, and is left out.", "These further numbers aren't settled. With a calculated band mass of 20 free-electron masses, a hydrogen-like model would bind the hole at a charge of 0 by roughly 15 eV, though it doesn't hold for so tight an orbit.", "The remaining notes are on the crystal's structure and ground state.", "Its volume ends 5% smaller than in the measured structure from which it began. The calculation leaves out thermal and zero-point expansion."], "on_the_method": {"known_error": "This sort of defect wasn't checked systematically, but donors' levels deeper than 0.1 eV were 0.4 eV from measured ones on average, and anion vacancies' 0.6 eV; formation energies were 0.5 eV off for Schottky and Frenkel pairs, nearly all in halides, and a like calculation of neutral oxygen vacancies was 0.8 eV off."}}, "run_times": {"this_property": ["Our DFT code, r²SCAN single point, 2 runs (72 atoms): 15 s (18 k-points) and 33 s (75 k-points) on 16 vCPUs (AMD EPYC).", "Our DFT code, r²SCAN single point with band energies, 4 runs (72 atoms): from 19 s (18 k-points, bands at 7 k-points) to 28 s (18 k-points, bands at 20 k-points) on 16 vCPUs (AMD EPYC), summing to 1.7 min.", "Our DFT code, HSE06 single point with band energies (72 atoms, 8 k-points, bands at 3 k-points): 4.2 min on 32 vCPUs (AMD EPYC).", "Our DFT code, r²SCAN DFPT Γ-point phonons, permittivity and Born charges with their ground state (72 atoms, 18 k-points, further k-points of its own for the field's response): 9.2 min on 16 vCPUs (AMD EPYC).", "pydefect, finite-size charge corrections, 14 runs: 2 to 3 s each on 4 vCPUs, summing to 39 s.", "Its runs, timed or not, include those on the perfect crystal, and any on an element, but not those behind its hull of competing phases."]}}